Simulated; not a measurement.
{"formula": "Zr2Ni21B6", "space_group": "Fm-3m", "property": "plasma frequency and Fermi velocity", "method": {"name": "r²SCAN", "program": "The DFT code and BoltzTraP2 26.3.1", "known_error": "In our tests on 28 metals, its plasma frequencies missed the measured ones by 13% in the median and were mostly too high, most of all in the magnets Fe and FeSn, at 1.7 and 2.6 times the measured."}, "notes": ["BoltzTraP2 interpolated the bands from 73 irreducible k-points. The sums over the Fermi surface are at 300 K, without spin–orbit coupling. The plasma frequency is Drude's, unscreened. All electrons are taken to have one mean free path λ, which isn't calculated. Correlations that make electrons heavier are left out."], "values": {"plasma_frequency_eV": 3.02, "rms_fermi_velocity_1e5_m_per_s": 2.24, "resistivity_times_mean_free_path_1e-16_ohm_m2": 13.3}, "structure": {"cell": {"a": 10.497}, "sites": [["Zr", "8c", 0.25, 0.25, 0.25], ["Ni", "4a", 0, 0, 0], ["Ni", "32f", 0.386, 0.386, 0.386], ["Ni", "48h", 0, 0.1695, 0.1695], ["B", "24e", 0.2686, 0, 0]], "relaxed_in": "r²SCAN", "starting_structure": "a measured one from the Crystallography Open Database"}, "ground_state": {"method": "r²SCAN", "program": "dft", "energy_above_hull_meV_per_atom": 0, "magnetic_order": "none"}, "notes_on_the_results": {"notes": ["On their own k-mesh, these sums have 0.69 states per eV and atom at the Fermi level."]}, "run_times": {"this_property": ["r²SCAN single point with band energies, 5 runs (29 atoms, 6×6×6 k-mesh): from 18 s (bands at 20 k-points) to 64 s (bands at 320 k-points) on 16 vCPUs (AMD EPYC), summing to 2.9 min.", "BoltzTraP2, band interpolation and Boltzmann transport, 3 runs (29 atoms): from 5 s (15 bands, 73 irreducible k-points) to 7 s (15 bands, 35 irreducible k-points) on 4 vCPUs (AMD EPYC), summing to 19 s.", "Together these used 47 vCPU-minutes."]}}